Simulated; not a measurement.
{"formula": "MnRhCuAu", "space_group": "I-4m2", "property": "electric field gradients and quadrupole couplings", "method": {"name": "r²SCAN", "program": "dft", "known_error": "These runs use the DFT code's usual PAW data, as the ground state did."}, "notes": ["The gradients are for atoms at rest. Vzz is the tensor's principal value of largest size. A coupling is the size of eQVzz/h, for the isotope's tabulated quadrupole moment Q (Stone, IAEA, INDC(NDS)-0833, 2021).", "Spin–orbit coupling is left out, which can move the gradients at and beside Au. In our tests it moved some heavy elements' by next to nothing, and Bi's in Bi₂Se₃ by over half.", "The remaining notes are on the crystal's structure and ground state.", "r²SCAN can give a metal moments that are too large, or that the real one lacks, and can choose the wrong order."], "caution": "Some of these results are doubtful; see the notes after them.", "structure": {"cell": {"a": 3.985, "c": 7.191}, "sites": [["Mn", "2a", 0, 0, 0], ["Rh", "2c", 0, 0.5, 0.25], ["Cu", "2b", 0, 0, 0.5], ["Au", "2d", 0, 0.5, 0.75]], "relaxed_in": "r²SCAN", "starting_structure": "a calculated one from the Open Quantum Materials Database"}, "values": {"sites": {"Mn": {"Vzz_1e21_V_per_m2": -1.85, "asymmetry": 0.11, "isotope": "55Mn", "quadrupole_coupling_size_MHz": 14.8, "highest_NQR_line_MHz": 4.42}, "Rh": {"Vzz_1e21_V_per_m2": 4.0, "asymmetry": 0.0}, "Cu": {"Vzz_1e21_V_per_m2": -1.69, "asymmetry": 0.16, "isotope": "63Cu", "quadrupole_coupling_size_MHz": 9.01, "highest_NQR_line_MHz": 4.53}, "Au": {"Vzz_1e21_V_per_m2": 17.9, "asymmetry": 0.0, "Vzz_axis": "along c", "isotope": "197Au", "quadrupole_coupling_size_MHz": 237, "highest_NQR_line_MHz": 118}}}, "ground_state": {"method": "r²SCAN", "program": "dft", "energy_above_hull_meV_per_atom": 34, "magnetic_order": "antiferromagnetic"}, "notes_on_the_results": {"notes": ["By Löwdin's projections in the DFT code, Au's d orbitals hold 9.66 electrons, and dxy + dx²−y² − (dxz + dyz)/2 − dz² is −0.02, with z along the axis of Vzz. These counts move charge from anions to cations, so they compare only between sites with like neighbours, and to about 0.03 electron. A positive imbalance makes Vzz more positive, but uneven p orbitals, which aren't counted, often outweigh it.", "The gradient at Au is less sure than the known error says. Those of linear gold(I) were 11 to 38% too small, and those of square-planar gold(III) up to 1.9 mm/s off, most of all where the measured one is near zero.", "At Mn, Rh and Cu, a coarser mesh of k-points may change the gradient by up to a quarter, or by 0.04 × 10²¹ V/m² where it is small.", "The gradients are those of the magnetic state, whose order, uneven filling of the orbitals or slight distortion can give a site a gradient or an asymmetry that the structure's symmetry forbids. Where it makes a site's atoms differ, the largest is given. Vzz runs from +15.6 to +17.9 at Au and from +3.07 to +4.00 at Rh. An NQR line leaves out the hyperfine field of that order, which would split it.", "The remaining notes are on the crystal's structure and ground state.", "The crystal's relaxation began in space group F-43m with 4 atoms in the primitive cell, and didn't keep that symmetry.", "Against the structure on which the magnetic orders were first compared, the lowest one's relaxation strains the crystal by up to 16.3%."]}, "run_times": {"this_property": ["r²SCAN single point with electric field gradients (16 atoms, 768 k-points, spin-polarised): 2.6 min on 16 vCPUs (Intel Xeon).", "r²SCAN single point with electric field gradients on a coarser k-mesh as a check (16 atoms, 392 k-points, spin-polarised): 3.2 min on 4 vCPUs (Intel Xeon).", "r²SCAN single point (16 atoms, 1,024 k-points, spin-polarised): 3.3 min on 16 vCPUs (Intel Xeon).", "Together these used 1.8 vCPU-hours."]}}